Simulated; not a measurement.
{"property": "adsorption energy", "adsorbate": "CHF3", "adsorbate_name": "trifluoromethane", "adsorbate_formula": "CHF3", "surface": "dried amorphous SiO₂, with strained, exposed Si and 1.4 free OH per nm²", "series": ["Adsorption of the fluoromethanes on dried amorphous SiO₂, with strained, exposed Si and 1.4 free OH per nm², changing the number of F", "Adsorption of compounds of C on dried amorphous SiO₂, with strained, exposed Si and 1.4 free OH per nm², changing the ligands", "Adsorption of CHF3 on amorphous SiO₂, changing how the surface is ended"], "definition": "The energy of the slab with one adsorbate, less those of the relaxed clean slab and the free adsorbate, so that a negative one means binding. It has no zero-point, thermal or spin–orbit term.", "method": "Plane-wave PAW DFT, with a dipole correction and Gaussian smearing of 0.01 eV, extrapolated to none. r²SCAN+rVV10 relaxed the slabs at a cutoff of 570 eV with the Γ point. rev-vdW-DF2, RPBE-D3, HSE06-D3 and ωB97M-V are self-consistent single points on those structures, at 510 eV (570 for ωB97M-V). D3 is the dftd3 library's, with zero damping for RPBE and Becke–Johnson damping for HSE06. The free adsorbate is in a box, at Γ. The DFT code's cutoffs are the middle of a smooth edge, and its single points have its search for lower electronic states. The slab's runs have no spin, and that with the adsorbate was tested for a magnetic state.", "slab": "The slab was cut from a glass that the learned potential PET-MAD-S 1.6 quenched from the melt, and that r²SCAN+rVV10 relaxed to zero stress. Its lower part is held, and the cut bonds there are capped with H or OH. That potential chose which silanols to condense, and annealed the top, and r²SCAN+rVV10 then chose among several forms. Its cell has 58 O, 29 Si and 8 H, and one adsorbate on one side, which is 0.69 per nm².", "search": "The learned potential PET-MAD with D3 and another learned potential proposed poses from 208 starts and 48 further moves. DFT took a few steps in 10 trials, and went on to relax 4. The search was for the whole molecule, and didn't look for its reactions, whose products may lie much lower. Starts were put in contact, so a barrier may lie between the gas and a structure here.", "known_errors": "Against 14 measured energies of small molecules on hydroxylated silica, r²SCAN+rVV10 failed our check. It missed them by 0.51 eV on average (95% of their mean), mostly binding too strongly, and changes between like cases by 0.30 eV (326%). The other methods' errors in the energies were 83% in rev-vdW-DF2, 78% in RPBE-D3, 101% in HSE06-D3 and 93% in ωB97M-V. All but one of those cases set a powder against the best site of a small patch of glass, which has deep hollows and strained Si. They leave out additions across a Si–O bond, by a rule made after the first results. On quartz, the one crystal, r²SCAN+rVV10's error was 5%. None of those adsorbates had F. In 76 adsorptions of molecules on silicon and, less often, its oxide and nitride, mostly weak ones, the mean differences from our values corrected to CCSD(T) were 8% (0.05 eV) for r²SCAN+rVV10, 10% for rev-vdW-DF2, 12% for ωB97M-V, 15% for RPBE-D3 and 17% for HSE06-D3. In 70 random cases, two searches that were at least as thorough as this one differed by over 0.05 eV in five (by up to 1.2 eV, or about 50%), and in a sixth only one of them found a minimum with the molecule whole. So a lower structure is missed in a few per cent or more. In 25 cases, 1.3 to 2 times the area moved the energy by 0.02 eV on average (1%), and 0.19 at most. In 27 cases on nine crystalline faces, a slab half as thick again moved it by 0.01 eV on average (1%) and 0.08 at most, but on rutile TiO₂(110) the thickness moved it by up to 0.3 eV (12%). ", "notes": ["This is one patch of 1.5 nm² of one glass, whose sites differ from each other and from other patches'. It has strained small rings, and hollows about 5 Å deep. Its two silanols are a vicinal pair, with no hydrogen bond. One top Si is strongly flattened, and may be unusually reactive.", "The energies here count from a higher, metastable form."], "adsorption_energy_eV": {"r²SCAN+rVV10": -0.45, "rev-vdW-DF2": -0.37, "RPBE-D3": -0.33, "HSE06-D3": -0.37, "ωB97M-V": -0.44}, "agreement": "The 5 functionals agree on the sign. They span 0.12 eV, or 27% of r²SCAN+rVV10's value.", "in_r²SCAN+rVV10": {"geometry": {"about": "A bond here is a distance within 0.4 Å of the sum of two covalent radii, or 0.3 Å with H.", "binding": "No atom of it is within bonding distance of the surface. It accepts 1 hydrogen bond.", "hydrogen_bonds_ang": [{"surface O–H···F": 2.01}], "height_of_its_lowest_F_over_the_outermost_O_ang": -1.86, "its_most_changed_bonds_free_and_adsorbed_ang": {"C–F": [[1.338, 1.355], [1.339, 1.334], [1.338, 1.338]], "C–H": [[1.091, 1.09]]}, "largest_move_in_the_slab_but_for_H_ang": {"O": 0.26}, "shortest_distance_to_its_periodic_images_ang": 10.06}, "parts_of_the_energy_eV": {"straining_the_slab": 0.02, "straining_the_adsorbate": 0.01, "joining_the_two_in_those_shapes": -0.48}, "rVV10's_term_within_the_whole_eV": -0.22, "bader_charges_e": {"net_on_the_adsorbate's_atoms": -0.01, "at_its_closest_bonds_before_and_after": {"surface H (which had bonds to 1 O)": [0.61, 0.63], "adsorbate F (which had bonds to 1 C)": [-0.67, -0.68]}}, "dipole_of_the_free_adsorbate_debye": 1.56, "shift_of_the_vacuum_level_on_adsorption_eV": -0.02, "vibrations": {"about": "Harmonic and unscaled. The slab is fixed. Modes against the surface are rough, and those under 100 cm⁻¹ aren't listed.", "free_per_cm": [3102, 1376, 1375, 1133, 1128, 1125, 696, 503, 503], "adsorbed_per_cm": [3135, 1376, 1358, 1132, 1126, 1068, 694, 506, 500, 107], "change_of_zero_point_energy_on_adsorption_eV": 0.02}, "other_relaxed_structures": [{"binding": "No atom of it is within bonding distance of the surface, and it has no ordinary hydrogen bond.", "energy_from_the_same_zero_eV": -0.42}], "structure": {"about": "In Å, from the slab's nearest atom, with z along the outward normal.", "cell_ang": [[12.048, 0.0, 0.0], [-0.184, 12.041, 0.0], [0.0, 0.0, 27.0]], "adsorbate": ["C -2.30 -1.57 -0.59", "H -3.39 -1.67 -0.63", "F -1.79 -2.28 0.42", "F -1.95 -0.28 -0.39", "F -1.73 -1.97 -1.72"], "nearest_atoms_of_the_slab": ["H 0.00 0.00 0.00", "O -4.70 -2.13 -2.87", "O -4.54 0.53 -1.88", "O 0.96 0.02 0.05", "O -6.27 -1.55 0.23", "Si -5.29 -0.59 -2.82", "O 0.74 -3.80 -2.36", "O 1.34 -2.59 -0.27", "O -2.38 0.35 -3.88", "O -0.23 -5.19 -0.56", "H -6.69 -2.39 0.37", "O -0.02 1.08 -3.02", "O 1.60 -0.88 -2.40", "Si 1.04 -4.11 -0.79", "O -2.16 2.62 -2.54", "O -4.00 2.78 -0.68", "Si 1.81 -1.07 -0.78", "Si -1.42 1.65 -3.59"]}}, "orbital_levels_from_the_vacuum_eV": {"about": "A thin slab's edges differ from a thick crystal's, and may be those of either face. An empty level within 1.2 eV of the vacuum is left out.", "r²SCAN+rVV10": {"clean_slab_over_the_whole_zone": {"highest_filled": -8.0, "lowest_empty": -2.19}, "free_adsorbate": {"highest_filled": -9.95}, "with_the_adsorbate_on_the_mesh": {"highest_filled": -7.96, "lowest_empty": -2.14, "shares_of_those_on_the_adsorbate": [0.0, 0.02]}}, "HSE06": {"clean_slab_over_the_whole_zone": {"highest_filled": -8.93, "lowest_empty": -2.01}, "free_adsorbate": {"highest_filled": -11.04}, "with_the_adsorbate_on_the_mesh": {"highest_filled": -8.88, "lowest_empty": -1.94, "shares_of_those_on_the_adsorbate": [0.0, 0.03]}}}, "runs_below": "They are those on the slab with its adsorbate, and any that ran out of memory. The references' had like inputs, and are left out with their warnings. The first steps were stopped after six on purpose, which the DFT code can call a failure.", "run_times": ["relaxations with a learned potential, and not DFT (100 atoms): 26 s on one shared H100.", "search for poses with the learned potential PET-MAD-S 1.6.0 and D3 (100 atoms): 1,379 s on 16 vCPUs (AMD EPYC).", "r²SCAN+rVV10 first steps from several poses in the DFT code, 3 runs (100 atoms): 107 to 327 s each on 8 vCPUs (AMD EPYC, Intel Xeon).", "r²SCAN+rVV10 relaxation, 4 runs (100 atoms): 73 to 150 s each on 8 vCPUs (Intel Xeon).", "r²SCAN+rVV10 forces at displaced structures, for vibrations, in the DFT code (100 atoms): 606 s on 8 vCPUs (AMD EPYC).", "r²SCAN+rVV10 single point, 2 runs (100 atoms): 109 to 172 s each on 8 vCPUs (AMD EPYC, Intel Xeon).", "rev-vdW-DF2 and RPBE single points (100 atoms): 29 s on 8 vCPUs (AMD EPYC).", "HSE06 single point (100 atoms): 459 s on 8 vCPUs (Intel Xeon).", "ωB97M-V single point (100 atoms): 1,147 s on 8 vCPUs (Intel Xeon)."]}